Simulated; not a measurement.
{"series": "Scattering at Rh(100), with about 8 annealed adsorbed atoms on each nm²", "what_changes": "the element", "about": "These values are gathered from the members' own records, and the series may have further members that aren't given here. A pair of members is compared in the methods that have both. The methods disagree on it if two put it in opposite orders, each by more than any stated margin, and it's otherwise too close to tell if one is within that margin. Signs are counted likewise. A percentage is null where the mean size is within the margin. Agreement between methods doesn't show that they're right.", "quantities": [{"quantity": "drift_lost", "methods_and_checks": ["Plane-wave PAW DFT in the DFT code gave the probabilities with which the face reflects each Bloch state at the Fermi level of a half-infinite crystal into each other one. Boltzmann's equation then gave what that costs a current along the face, with the crystal's own band velocities and one mean free path for all states. Nothing is fitted. Structures were relaxed in r²SCAN (with rVV10 under a sheet), in cells about 1 nm wide, but for steps and ordered layers. A learned potential first relaxed any defects and roughness, and annealed or melted any cover that was laid at random, which may have ordered. All methods share those structures. Faces and their endings were chosen by their geometry, and not by their energies. drift_lost is 0 for a face that keeps every electron's velocity along it, and 1 for a diffuse one, and it passes 1 where electrons are turned back. One minus it is the specularity that gives a thick film the same resistivity under Fuchs' boundary condition on this crystal's own Fermi surface. That isn't the one that the free-electron formula would fit, nor the share that keeps its wavevector. The added resistivity times the thickness is for one such face on a film that is much thicker than the mean free path, and doesn't depend on that path. Both are means over the current's directions in the face, unless one is named. A point defect's cross-section is the rise in drift_lost over the flat bare face's, times the area for each defect. The atoms are frozen. Left out are roughness on scales beyond the cell, any conduction by surface states or by a covering layer itself, collisions while an electron lingers at the face, and a thin film's own quantised bands. This method missed its lab check. The main method differed from 14 measured rises in resistivity of thin single-crystal films, of 6 elemental metals, by a factor of 1.8 on average (all too low), with a guessed roughness or cover and the other face diffuse. In the one magnet it was over fourfold too low. It differed from 12 measured effects of covering or roughening a face by a factor of 2.0 on average, and on differences between one metal's covers did hardly better than predicting none. Nearly all of those measurements are from one laboratory. No compound has a firm check. Earlier calculations of scattering at faces missed too. For adsorbates in eight small cells, a cutoff of 570 eV, a thicker slab and a denser self-consistent mesh each moved drift_lost by at most 1.5%, four times the summed k-points by at most 3% (but one bare face's by 7%), and a deeper and finer relaxation by at most 6%. Cells 1.5 times as wide moved it by at most 3% for four rough faces and by +13% for an oxidised one, and raised four lone adsorbates' cross-sections by 0 to 23%. A smearing of 0.2 eV can itself change a face's reflections. Quantum wave packets, in tight-binding models fitted to DFT, were run on wide unrelaxed films 4 to 10 nm thick, with a lifetime of 15 fs. Their rise over the bulk's resistivity was the following multiple of this model's for the same finite film: 1.07 to 1.4 for rough Cu(111) and Cu(100), 1.4 to 1.6 for rough Rh(111), 1.6 to 2.4 for rough Mo(100), 0.8 to 0.9 for flat Cu(111), 1.2 to 1.3 for flat Rh(111), and 1.6 to 1.9 for flat Mo(100). On flat Cu(100) they gave a rise of 2 to 4%, where this model gives under 0.5%."], "members": [{"member": "flat and bare", "r²SCAN": 0.409, "PBEsol": 0.38, "LAK": 0.44}, {"member": "about 8 C atoms on each nm², laid at random and annealed", "note": "Its two samples' drift_lost differs by 0.16.", "r²SCAN": 0.664, "PBEsol": 0.656, "LAK": 0.67}, {"member": "about 8 F atoms on each nm², laid at random and annealed", "r²SCAN": 0.866, "PBEsol": 0.848, "LAK": 0.884}, {"member": "about 8 H atoms on each nm², laid at random and annealed", "r²SCAN": 0.475, "PBEsol": 0.459, "LAK": 0.495}, {"member": "about 8 N atoms on each nm², laid at random and annealed", "note": "Its two samples' drift_lost differs by 0.12.", "r²SCAN": 0.76, "PBEsol": 0.753, "LAK": 0.768}, {"member": "about 8 O atoms on each nm², laid at random and annealed", "r²SCAN": 0.947, "PBEsol": 0.941, "LAK": 0.95}], "agreement": {"margin": 0.02, "all methods": {"on_each_member's_sign": {"agree": 6, "disagree": 0}, "on_each_pair's_order": {"agree": 15, "disagree": 0}}, "PBEsol against r²SCAN": {"on_each_member's_sign": {"agree": 6, "disagree": 0}, "on_each_pair's_order": {"agree": 15, "disagree": 0}, "mean_difference": -0.014, "mean_absolute_difference_as_percent_of_the_mean_size": 2.0, "mean_absolute_difference_in_changes_between_members_as_percent_of_their_mean_size": 3.9}, "LAK against r²SCAN": {"on_each_member's_sign": {"agree": 6, "disagree": 0}, "on_each_pair's_order": {"agree": 15, "disagree": 0}, "mean_difference": 0.0143, "mean_absolute_difference_as_percent_of_the_mean_size": 2.1, "mean_absolute_difference_in_changes_between_members_as_percent_of_their_mean_size": 4.8}}}]}